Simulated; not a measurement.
{"formula": "CH3NH3AsO2·H2O", "space_group": "P2_1", "property": "point defect", "of": {"defect": "H vacancy", "site": ["H", "2a", 0.1102, 1.0002, 0.3623]}, "method": {"name": "r²SCAN+rVV10 supercell at one k-point, searched from several starting structures in PBEsol, corrected for its size, and set against HSE06's band edges", "program": "VASP 6.6.1, with our DFT code for the band edges and the permittivity, and pydefect 0.10.1 for the correction"}, "notes": ["Only the nearest neighbours are listed, so longer bonds may be left out.", "The remaining notes are on the crystal's structure and ground state.", "The gap in r²SCAN+rVV10 is typically 20 to 30% too narrow, by our tests."], "caution": "Some of these results are doubtful; see the notes after them.", "structure": {"cell": {"a": 5.411, "b": 4.652, "c": 10.226, "beta": 94.47}, "sites": [["C", "2a", 0.0411, 0, 0.1603], ["H", "2a", 0.1102, 1.0002, 0.3623], ["H", "2a", 0.1212, 0.4986, 0.9097], ["H", "2a", 0.149, 0.1939, 0.1462], ["H", "2a", 0.1491, 0.6806, 0.6899], ["H", "2a", 0.1453, 0.3096, 0.6904], ["H", "2a", 0.1549, 0.8116, 0.145], ["H", "2a", 0.4206, 0.0025, 0.85], ["H", "2a", 0.4989, 0.8283, 0.9804], ["As", "2a", 0.4371, 0.4883, 0.395], ["O", "2a", 0.3004, 0.9944, 0.6877], ["O", "2a", 0.4349, 0.1094, 0.4431], ["O", "2a", 0.4859, 0.5156, 0.0635], ["N", "2a", 0.0415, 0.4964, 0.7048]], "relaxed_in": "r²SCAN+rVV10", "starting_structure": "a measured one from the Crystallography Open Database"}, "values": {"stable_charges": null, "transition_levels": null, "formation_energy_with_fermi_level_at_valence_band_top_eV": null, "formation_energy_with_fermi_level_in_mid_gap_eV": null}, "ground_state": {"method": "r²SCAN+rVV10", "program": "our DFT code", "energy_above_hull_meV_per_atom": 66, "magnetic_order": "none"}, "notes_on_the_results": {"notes": ["Charges from +1 to −3 were calculated, in a supercell of 112 atoms whose images lie 10.8 Å apart. There, at one mean-value k-point, away from Γ, VASP relaxed eleven defect structures with PBEsol, and then, with r²SCAN+rVV10, the best at each charge that the defect held. A relaxation stops, often at its first step in the second functional, once it is predicted to gain under 4 meV more in the first or 8 meV in the second, and that gain is counted. One that runs out of steps may have up to 50 meV left. The size correction (after Kumagai and Oba) uses a static permittivity of 4.1 to 6.1 by axis. Of two sites it is on the one that is lowest at a charge of −1, by 0.09 eV in PBEsol. Its other charges were started only there, and on another site its levels may differ. Of the eight sites that H has, only three were calculated.", "The band edges are HSE06's, by our DFT code, 5.1 eV apart. Aligned by the mean electrostatic potential, HSE06's valence-band top lies 0.46 eV below r²SCAN+rVV10's, and its conduction-band bottom 0.46 eV above r²SCAN+rVV10's, whose gap is 4.22 eV with the supercell's settings. Unless it is said below, a deep level stays put while those edges move, so its depth changes by that edge's shift.", "The defect's levels aren't settled, since the perfect crystal itself may gain by the distortion that the defect sets off.", "What follows is what came out all the same, and none of it is settled. As the Fermi level rises through the gap, the defect's charge goes from +1 to 0, then −1, then −2, then −3. (+1/0) lies 0.13 eV above the valence-band top and 5.02 eV below the conduction-band bottom. (0/−1) lies 1.55 eV above the valence-band top and 3.59 eV below the conduction-band bottom. (−1/−2) lies 4.71 eV above the valence-band top and 0.43 eV below the conduction-band bottom. (−2/−3) lies 5.06 eV above the valence-band top and 0.09 eV below the conduction-band bottom.", "At a charge of −1, its nearest N (at first 1.03 Å away) moves about 0.15 Å inwards. At a charge of −2, with one unpaired electron and 65% of the atoms' spin on one As, its nearest N (at first 1.03 Å away) moves about 0.1 Å inwards. At a charge of 0, with one unpaired electron and 78% of the atoms' spin on one N, its nearest N (at first 1.03 Å away) moves about 0.45 Å outwards. At a charge of +1, one H atom nearby moves 1.1 Å, to lie between two empty sites, and then has 1 N at 1.04 Å, while 2 other H atoms move 0.7 Å, and one N and one O have formed a bond of 1.46 Å. At a charge of −3, one H atom nearby moves 1.1 Å, and then has 1 O at 1.01 Å, while 4 other H atoms move 0.6 Å.", "Formation energy, not settled: 1.06 eV with the Fermi level in mid-gap (1.94 eV at the valence-band top and −2.04 eV at the conduction-band bottom), with a chemical potential, counted from the element at 0 K, of −0.33 eV for H, in equilibrium with elemental C, solid H₂O from the Materials Project, solid NH₃·H₂O and solid (NH₄)₂CO₃·H₂O from OQMD. By these energies the crystal can't form from H₂, N₂ and O₂ at 1000 K and 1 bar (−0.71 eV for H, −1.03 eV for N and −1.10 eV for O), so, of the growths that its competing phases allow, the one that needs the least of those gases is taken, whether or not it is the best. Where the energy is below zero, the defect would form until it had moved the Fermi level. These energies put the crystal 66 meV per atom above its competing phases of other formulas, so it is taken as level with them, which narrows the chemical potentials' range or fixes them.", "At a charge of 0 the defect can capture an electron from the conduction-band bottom, which frees 3.59 eV. Its luminescence isn't settled, since its levels aren't, so these numbers are only for information. The atoms then move, by 5.1 amu^½ Å in mass-weighted distance, and give 1.28 eV to phonons, so the emission peaks at 2.32 eV. Of that relaxation, 0.35 eV is the correction for the cell's size, mostly for the ions' polarisation beyond it. The motion and its forces are only those within the cell. By the forces that set off that motion, the phonons' mean energy is 161 meV, and so the Huang–Rhys factor is 7.9. That makes the band 1.07 eV wide at half its height in the cold, and 1.07 eV at 300 K. The two states' parabolas cross 1.1 eV up, which is the classical barrier to capture without light. Any error in HSE06's gap passes into these energies.", "It didn't settle on every site, so a lower one may have been missed. That near the conduction-band bottom, and at so high a charge, (−2/−3) may not lie in the gap at all, given the error of the correction for the cell's size. Not every starting structure settled in the search for a distortion that traps a hole at a charge of −3, so a lower state at a charge of −2 may have been missed. (+1/0) lies inside r²SCAN+rVV10's own valence band, and is in the gap only if it really stays put while that edge moves to HSE06's.", "These further numbers aren't settled. At a charge of −2 the search for a trapped hole found one that is bound by 5.28 eV, but without the hole that structure didn't settle."], "on_the_method": {"known_error": "This sort of defect wasn't checked systematically, but donors' levels deeper than 0.1 eV were 0.4 eV from measured ones on average, and anion vacancies' 0.6 eV; formation energies were 0.5 eV off for Schottky and Frenkel pairs, nearly all in halides, and a like calculation of neutral oxygen vacancies was 0.8 eV off."}}, "run_times": {"this_property": ["Our DFT code, r²SCAN single point (28 atoms, 40 k-points): 12 s on 4 vCPUs (AMD EPYC).", "Our DFT code, r²SCAN single point (28 atoms, 168 k-points): 11 s on 16 vCPUs (AMD EPYC).", "Our DFT code, r²SCAN single point with band energies, 3 runs (28 atoms, 40 k-points): from 8 s (bands at 33 k-points) to 13 s (bands at 85 k-points) on 16 vCPUs (AMD EPYC), summing to 33 s.", "Our DFT code, HSE06 single point with band energies (28 atoms, 24 k-points, bands at 5 k-points): 88 s on 16 vCPUs (Intel Xeon).", "Our DFT code, r²SCAN single point with band energies (28 atoms, 105 k-points, bands at 4 k-points): 5 s on 16 vCPUs (AMD EPYC).", "Our DFT code, r²SCAN DFPT Γ-point phonons, permittivity and Born charges with their ground state (28 atoms, 40 k-points, further k-points of its own for the field's response): 57 s on 16 vCPUs (Intel Xeon).", "pydefect, finite-size charge corrections, 24 runs: 2 to 6 s each on 4 vCPUs, summing to 81 s.", "Its runs, timed or not, include those on the perfect crystal, and any on an element, but not those behind its hull of competing phases."]}}